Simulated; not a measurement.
{"formula": "CsKNa2S2", "space_group": "P4mm", "property": "refractive index and optical absorption", "method": {"name": "r²SCAN+rVV10 by independent particles, moved to HSE06's gap, without excitons, local fields, phonons or spin–orbit coupling", "program": "dft", "known_error": "In our tests on 54 crystals with direct gaps over 1.2 eV, it missed the refractive index measured below the gap by 3% on average, while Abbe numbers were about a quarter too high, and absorption near the edge was often only half the measured."}, "notes": ["The onsets share the error of HSE06's gap. In our tests on 150 semiconductors to which it gave 1 to 4 eV, HSE06 missed the measured gap by 0.3 eV on average, and was up to about 1 eV too narrow in ionic ones.", "The remaining notes are on the crystal's structure and ground state.", "The gap in r²SCAN+rVV10 is typically 20 to 30% too narrow, by our tests."], "values": {"refractive_index_at_long_wavelengths": 1.89, "electronic_permittivity": 3.56, "refractive_index_at_589_nm": 1.96, "refractive_index_at_589_nm_by_polarisation": {"across c": 1.95, "along c": 1.98}, "birefringence_at_long_wavelengths": 0.024, "birefringence_at_589_nm": 0.027, "abbe_number": 17, "onset_of_direct_absorption_at_1_per_μm_eV": 3.51, "onset_above_band_gap_eV": 0.13, "onset_of_direct_absorption_at_10_per_μm_eV": 4.27, "direct_absorption_at_589_nm_per_μm": 0, "efficiency_of_an_ideal_solar_cell_0.5_μm_thick_by_direct_absorption_percent": 1.1}, "structure": {"cell": {"a": 4.67, "c": 7.635}, "sites": [["Cs", "1a", 0, 0, 0], ["K", "1b", 0.5, 0.5, 0.298], ["Na", "2c", 0.5, 0, 0.6434], ["S", "1a", 0, 0, 0.4407], ["S", "1b", 0.5, 0.5, 0.8452]], "relaxed_in": "r²SCAN+rVV10", "starting_structure": "a calculated one from the Open Quantum Materials Database"}, "ground_state": {"method": "r²SCAN+rVV10", "program": "dft", "energy_above_hull_meV_per_atom": 25, "magnetic_order": "none"}, "notes_on_the_results": {"notes": ["Every transition is moved up by 0.49 eV, which makes the least direct gap 3.48 eV, as in HSE06. The band gap in HSE06 is 3.38 eV, and without phonons nothing is absorbed between the two.", "The transition across r²SCAN+rVV10's least direct gap, at Γ, is allowed: its Kane energy 2|p|²/m is 3.17 eV, as a mean over polarisations (4.7 across c and 0.00 along c). That is summed over the 2 transitions within about 0.03 eV of the lowest.", "Some polarisation reaches 1 per μm at 3.50 eV, and at 3.69 eV all of them do, a spread of 0.19 eV. By axis, it is first reached at 3.50 eV across c and 3.69 eV along c.", "Up to 10 eV, the mean ε₂, smoothed by 0.1 eV, has peaks of 5.0 at 5.4 eV and 5.9 at 6.3 eV."]}, "run_times": {"this_property": ["HSE06 single point with band energies (6 atoms, 75 k-points, bands at 5 k-points): 12 s on 16 vCPUs (Intel Xeon).", "r²SCAN+rVV10 single point with independent-particle optics (6 atoms, 100 k-points, 50-point k-mesh for the optics, 55 bands, k·p interpolation between the k-points): 33 s on 4 vCPUs (Intel Xeon).", "r²SCAN+rVV10 single point with independent-particle optics (6 atoms, 100 k-points, 1 k-point for the optics, 14 empty bands): 19 s on 4 vCPUs (Intel Xeon).", "Together these used 6.7 vCPU-minutes."]}}